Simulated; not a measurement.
{"formula": "Mg2Sn", "space_group": "Fm-3m", "property": "relaxed structure and ground state", "method": {"name": "r²SCAN0", "program": "dft", "in_general": "The crystal is relaxed with density functional theory in a plane-wave PAW code, using r²SCAN0, a hybrid of r²SCAN with a quarter of exact exchange, with spin. DFT starts from a learned potential's guess (PET-MAD or PET-OMat) where that lies near the starting structure, and from the starting structure too where the guess goes far. A few collinear magnetic orders are tried wherever a moment survives, and the relaxation keeps the starting symmetry unless such an order lowers it. All this is at 0 K, for perfectly ordered crystals, without zero-point energy, spin–orbit coupling, a Hubbard U or long-range dispersion forces. Here r²SCAN relaxes each crystal first and searches its magnetic orders. r²SCAN0 then relaxes it again on a coarser k-mesh, and its energy is corrected to the usual mesh by the change that r²SCAN shows between the two. In HSE06, where we tested it, that leaves an error of about 2 meV per atom in an insulator, and up to 20 in a metal. Where both functionals give a crystal no moments and a gap of over 0.15 eV, and r²SCAN shows that the coarser mesh displaces its structure, that is corrected in the same way.", "caveats": ["r²SCAN0 is meant for wide gaps. In our tests, those that it put under 5 eV were 0.8 eV too wide on average."]}, "structure": {"cell": {"a": 6.735}, "sites": [["Mg", "8c", 0.25, 0.25, 0.25], ["Sn", "4a", 0, 0, 0]], "relaxed_in": "r²SCAN0", "starting_structure": "a measured one from the Crystallography Open Database", "before_relaxation": {"space_group": "Fm-3m", "cell": {"a": 6.759}, "sites": [["Mg", "8c", 0.25, 0.25, 0.25], ["Sn", "4a", 0, 0, 0]]}}, "values": {"volume_Å3_per_atom": 25.46, "density_g_per_cm3": 3.64, "formation_energy_eV_per_atom": -0.301, "band_gap_eV": 1.03, "least_direct_gap_eV": 3.0, "magnetic_order": "none"}, "measured": ["Measured at an unlisted temperature: a = 6.759 Å (Brauer and Tiesler, Zeitschrift für anorganische und allgemeine Chemie 262, 319, 1950; COD 1537878). The relaxed volume is 1.1% smaller."], "notes_on_the_results": {"notes": ["Relaxed Mg₂Sn: space group Fm-3m, 3 atoms in the primitive cell, 25.46 Å³ per atom, 3.64 g/cm³", "Neighbours: Mg has 4 Sn at 2.92 Å and 6 Mg at 3.37 Å. Sn has 8 Mg at 2.92 Å [cube].", "Formation energy: −0.301 eV per atom, from hcp Mg (space group P6_3/mmc) and grey Sn (space group Fd-3m).", "Magnetism: no moments.", "r²SCAN had relaxed the crystal to 25.75 Å³ per atom.", "Band gap (r²SCAN0): 1.03 eV, indirect, from Γ to X. The least direct gap is 3.00 eV, at Γ. On this structure r²SCAN's gap is 0.22 eV, and its least direct gap is 2.06 eV. r²SCAN0 is meant for wide gaps. In our tests, those that it put under 5 eV were 0.8 eV too wide on average."]}, "run_times": {"this_calculation": ["r²SCAN single point, 6 runs (3 atoms): from 1 s (6×6×6 k-mesh, light settings) to 2 s (5×5×5 k-mesh) on 4 vCPUs, summing to 10 s.", "r²SCAN relaxation (3 atoms, 6×6×6 k-mesh, 3 steps): 3 s on 4 vCPUs (Intel Xeon).", "r²SCAN0 relaxation (3 atoms, 5×5×5 k-mesh, 4 steps): 13 s on 16 vCPUs (AMD EPYC).", "r²SCAN single point with band energies, 4 runs (3 atoms, 7×7×7 k-mesh): from 1 s (bands at 4 k-points) to 3 s (bands at 30 k-points) on 4 vCPUs (AMD EPYC), summing to 9 s.", "r²SCAN0 single point (3 atoms, 6×6×6 k-mesh): 6 s on 16 vCPUs (AMD EPYC).", "r²SCAN0 single point with band energies (3 atoms, 6×6×6 k-mesh, bands at 2 k-points): 30 s on 16 vCPUs (AMD EPYC).", "Together these used 15 vCPU-minutes."]}}